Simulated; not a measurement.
{"formula": "La3Co4Al2", "space_group": "C2/m", "property": "Bader charges", "method": {"name": "r²SCAN, with Bader's analysis of the density", "program": "our DFT code", "known_error": "In our tests on over 100 crystals, our DFT code's and VASP's mean charges of an element differed by 0.01 e in the median, and by about 0.3 e at most, in perchlorates, where our DFT code's match a calculation with all the electrons."}, "notes": ["Sites are numbered by element in the order of the structure's list, and are given only where an element's atoms differ by 0.05 e or more.", "A Bader charge is not an oxidation state: in a salt it's usually smaller, and in an alloy it also counts how the atoms share the space.", "Our own script averages the atoms' charges, and gives any maximum of the density on a bond between two like atoms of a non-metal or metalloid to those atoms.", "Electrons between the atoms, as in an electride, count as an atom's unless the density has a maximum there.", "The remaining notes are on the crystal's structure and ground state.", "r²SCAN puts the magnetic metals Cr, Fe and Co too low in energy beside many of their compounds, so one that has been made can seem unstable, most of all where that element is among its competing phases.", "r²SCAN can give a metal moments that are too large, or that the real one lacks, and can choose the wrong order."], "caution": "The crystal's structure or ground state is in some doubt; see the notes after the results.", "values": {"mean_charges_e": {"La": 1.2, "Co": -1.25, "Al": 0.7}, "charges_of_unlike_sites_e": {"La1": 1.27, "La2": 1.16, "Co1": -1.17, "Co2": -1.33}, "mean_basin_volumes_Å3": {"La": 24.3, "Co": 20.5, "Al": 14.9}}, "structure": {"cell": {"a": 10.771, "b": 4.281, "c": 8.2, "beta": 102.43}, "sites": [["La", "2a", 0, 0, 0], ["La", "4i", 0.372, 0, 0.6185], ["Co", "4i", 0.0777, 0, 0.6331], ["Co", "4i", 0.2343, 0, 0.9204], ["Al", "4i", 0.3302, 0, 0.2178]], "relaxed_in": "r²SCAN", "starting_structure": "a calculated one from the Open Quantum Materials Database"}, "ground_state": {"method": "r²SCAN", "program": "our DFT code", "energy_above_hull_meV_per_atom": 100, "magnetic_order": "ferromagnetic", "kind_of_order_is_decided_in_this_method": false}, "notes_on_the_results": {"notes": ["The remaining notes are on the crystal's structure and ground state.", "The magnetic order is undecided, since the lowest states are too close to rank with confidence."]}, "run_times": {"this_property": ["Our DFT code, r²SCAN single point with Bader charges (9 atoms, 480 k-points, spin-polarised): 60 s on 16 vCPUs (AMD EPYC)."]}}